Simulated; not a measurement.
{"formula": "LaGaGe", "space_group": "P3m1", "property": "Bader charges", "method": {"name": "r²SCAN, with Bader's analysis of the density", "program": "our DFT code", "known_error": "In our tests on over 100 crystals, our DFT code's and VASP's mean charges of an element differed by 0.01 e in the median, and by about 0.3 e at most, in perchlorates, where our DFT code's match a calculation with all the electrons."}, "notes": ["A Bader charge is not an oxidation state: in a salt it's usually smaller, and in an alloy it also counts how the atoms share the space.", "Our own script averages the atoms' charges, and gives any maximum of the density on a bond between two like atoms of a non-metal or metalloid to those atoms.", "Electrons between the atoms, as in an electride, count as an atom's unless the density has a maximum there."], "structure": {"cell": {"a": 4.226, "c": 4.604}, "sites": [["La", "1a", 0, 0, 0], ["Ga", "1b", "1/3", "2/3", 0.4145], ["Ge", "1c", "2/3", "1/3", 0.5633]], "relaxed_in": "r²SCAN", "starting_structure": "a calculated one from the Alexandria database"}, "values": {"mean_charges_e": {"La": 1.42, "Ga": -0.4, "Ge": -1.02}, "mean_basin_volumes_Å3": {"La": 23.7, "Ga": 21.3, "Ge": 26.1}}, "ground_state": {"method": "r²SCAN", "program": "our DFT code", "energy_above_hull_meV_per_atom": 0, "magnetic_order": "none"}, "run_times": {"this_property": ["Our DFT code, r²SCAN single point with Bader charges (3 atoms, 3,645 k-points): 21 s on 4 vCPUs (AMD EPYC)."]}}